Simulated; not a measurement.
{"formula": "SrPd4P2", "space_group": "P4_2/mnm", "property": "orbital make-up of the electronic states", "method": {"name": "r²SCAN, with Löwdin's projections of the states", "program": "our DFT code", "known_error": "In our tests on 61 crystals, our DFT code and VASP agreed within 0.05 eV on a centre and 1 point on a share nine times in ten, but another choice of orbitals often changes a share by 10 to 60% of itself, and typically moves a centre by 0.1 eV, or by 0.3 for an early metal's d and 0.7 for a metal's p."}, "notes": ["Our DFT code projects the states on free atoms' orbitals, made orthogonal by Löwdin's method, and our own script averages over energy, so counts and shares are approximate.", "A shell's centre is the mean energy of the middle 80% of its filled states, over all its element's atoms, and its marks are the means around their 10% and 90% points. Its count includes its share of the bonds, so a formally empty shell has one too.", "Energies are from the Fermi level, and states are counted down to −12 eV, or −17 for P 3p. A shell may have gaps between its marks, so its centre is a mean and needn't be a level. Weight in a distant band can pull a mark far out, and the centre too.", "Densities of states are of both spins, and are converged to about 5%, except beside narrow peaks and in dips. Those at the Fermi level are averaged over about 0.1 eV, so beside a steep edge they take in its tail.", "The rest of the states lies in shells that aren't named, such as most elements' outer s, or in no orbital, as between the atoms. Most metals' empty p shells aren't projected on, so their neighbours' counts and shares take in part of that weight.", "The empty d shell of Sr is projected on for the shares, and not for the counts.", "The d shell of Sr is wide enough to take in part of the neighbours' states, so its weight at the Fermi level can be too high."], "caution": "The crystal's structure or ground state is in some doubt; see the notes after the results.", "structure": {"cell": {"a": 7.953, "c": 3.71}, "sites": [["Sr", "2a", 0, 0, 0], ["Pd", "8i", 0.1655, 0.5891, 0], ["P", "4f", 0.276, 0.276, 0]], "relaxed_in": "r²SCAN", "starting_structure": "a calculated one from the Alexandria database"}, "values": {"filled_shells": {"Pd 4d": {"electrons_per_atom": 9.3, "centre_eV": -3.35, "lower_mark_eV": -5.5, "upper_mark_eV": -1.5}, "P 3p": {"electrons_per_atom": 3.8, "centre_eV": -4.17, "lower_mark_eV": -6.3, "upper_mark_eV": -0.6}}, "states_at_the_fermi_level_per_eV_per_atom": 0.51, "mean_states_per_eV_per_atom_in_ranges_from_the_fermi_level": {"−1.5 to 0 eV": 0.51, "−0.3 to 0 eV": 0.46, "0 to 0.3 eV": 0.54, "0 to 1.5 eV": 0.35}, "shares_at_the_fermi_level_percent": {"Pd 4d": 48, "P 3p": 33, "Sr 4d": 9, "the rest": 9}, "states_at_the_fermi_level_per_eV_per_atom_of_its_element": {"Sr 4d": 0.33, "Pd 4d": 0.43, "P 3p": 0.59}}, "ground_state": {"method": "r²SCAN", "program": "our DFT code", "energy_above_hull_meV_per_atom": 47, "magnetic_order": "none"}, "notes_on_the_results": {"notes": ["Within 1.5 eV of the Fermi level the density of states, per eV and atom and averaged over about 0.1 eV, is highest (0.70) at the lower end of that range. Within 1.5 eV of the Fermi level it is lowest (0.13) at +1.20 eV.", "The remaining notes are on the crystal's structure and ground state.", "The crystal lies 47 meV per atom above another structure of this formula, one built by analogy with a form of CePt₄P₂, in space group Pnma."]}, "run_times": {"this_property": ["Our DFT code, r²SCAN single point with density of states, 2 runs (14 atoms, 250 k-points, 1,458-point k-mesh for the density of states): 24 to 28 s each on 16 vCPUs (AMD EPYC).", "Of these, the runs added for the analysis of the shells (methods run: r²SCAN) used 7.5 vCPU-minutes.", "Of these, the runs added for the analysis of the Fermi level (methods run: r²SCAN) used 6.4 vCPU-minutes.", "A calculation may also rest on runs that weren't added for it."]}}